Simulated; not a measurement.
{"formula": "LiSr2Be(B2O5)(BO3)", "space_group": "P2_1/c", "property": "orbital make-up of the electronic states", "method": {"name": "r²SCAN, with Löwdin's projections of the states", "program": "our DFT code", "known_error": "In our tests on 61 crystals, our DFT code and VASP agreed within 0.05 eV on a centre and 1 point on a share nine times in ten, but another choice of orbitals often changes a share by 10 to 60% of itself, and typically moves a centre by 0.1 eV, or by 0.3 for an early metal's d and 0.7 for a metal's p."}, "notes": ["Our DFT code projects the states on free atoms' orbitals, made orthogonal by Löwdin's method, and our own script averages over energy, so counts and shares are approximate.", "A shell's centre is the mean energy of the middle 80% of its filled states, over all its element's atoms, and its marks are the means around their 10% and 90% points. Its count includes its share of the bonds, so a formally empty shell has one too.", "What a shell has below the lowest energy that is counted, as in the 2s bands of N, O and F, is left out, so its count can be short.", "Energies are from the valence-band top, and states are counted down to −12 eV. A shell may have gaps between its marks, so its centre is a mean and needn't be a level. Weight in a distant band can pull a mark far out, and the centre too.", "The shares of the highest filled and the lowest empty state are means over any states that are degenerate with them. Those within 0.3 eV can differ, since a flatter band nearby can outweigh that state.", "The empty d shell of Sr is projected on for the shares, and not for the counts.", "The d shell of Sr is wide enough to take in part of the neighbours' states, so its weight in the filled states can be too high.", "The remaining notes are on the crystal's structure and ground state.", "The gap in r²SCAN is typically 20 to 30% too narrow, by our tests."], "caution": "Some of these results are doubtful; see the notes after them.", "values": {"filled_shells": {"B 2p": {"electrons_per_atom": 1.1, "centre_eV": -4.14, "lower_mark_eV": -6.4, "upper_mark_eV": -2.5}, "O 2p": {"electrons_per_atom": 5.0, "centre_eV": -2.46, "lower_mark_eV": -5.6, "upper_mark_eV": -0.5}}, "shares_within_0.3_eV_of_the_valence_band_top_percent": {"O 2p": 96, "Sr 4d": 2, "the rest": 2}, "shares_within_0.3_eV_of_the_conduction_band_bottom_percent": {"Sr 4d": 14, "O 2p": 3, "B 2p": 1, "the rest": 82}, "shares_of_the_highest_filled_state_percent": {"O 2p": 97, "Sr 4d": 1, "the rest": 2}, "shares_of_the_lowest_empty_state_percent": {"Sr 4d": 12, "O 2p": 1, "B 2p": 1, "the rest": 85}}, "structure": {"cell": {"a": 8.596, "b": 6.487, "c": 12.884, "beta": 106.9}, "sites": [["Li", "4e", 0.1256, 0.2291, 0.1709], ["Sr", "4e", 0.1409, 0.7444, 0.5728], ["Sr", "4e", 0.4644, 0.6063, 0.3424], ["Be", "4e", 0.1775, 0.5723, 0.8455], ["B", "4e", 0.0966, 0.5481, 0.294], ["B", "4e", 0.239, 0.2319, 0.4859], ["B", "4e", 0.4384, 0.1502, 0.3811], ["O", "4e", 0.0599, 0.5254, 0.7235], ["O", "4e", 0.1406, 0.0719, 0.4398], ["O", "4e", 0.151, 0.6907, 0.3776], ["O", "4e", 0.1913, 0.0093, 0.731], ["O", "4e", 0.2091, 0.1417, 0.0606], ["O", "4e", 0.3625, 0.5286, 0.8426], ["O", "4e", 0.384, 0.2291, 0.9568], ["O", "4e", 0.4407, 0.7344, 0.1518]], "relaxed_in": "r²SCAN", "starting_structure": "a measured one from the Crystallography Open Database"}, "ground_state": {"method": "r²SCAN", "program": "our DFT code", "energy_above_hull_meV_per_atom": 1, "magnetic_order": "none"}, "notes_on_the_results": {"notes": ["The rest of the states lies in shells that aren't named, such as most elements' outer s, or in no orbital, as between the atoms. At the conduction-band bottom it is so large that the named shells are a poor description. Most metals' empty p shells aren't projected on, so their neighbours' counts and shares take in part of that weight."]}, "run_times": {"this_property": ["Our DFT code, r²SCAN single point with density of states, 2 runs (60 atoms, 36 k-points, 315-point k-mesh for the density of states): 1.9 to 2.1 min each on 16 vCPUs (AMD EPYC).", "Of these, the runs added for the analysis of the shells (methods run: r²SCAN) used 31 vCPU-minutes.", "Of these, the runs added for the analysis of the band edges (methods run: r²SCAN) used 34 vCPU-minutes.", "A calculation may also rest on runs that weren't added for it."]}}